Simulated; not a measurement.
{"formula": "Si", "space_group": "Fd-3m", "property": "point defect", "of": {"defect": "Sr on Si's site"}, "method": {"name": "DD-RSH-CAM supercell at one k-point, with the atoms relaxed from where r²SCAN left them after a search in PBEsol, and corrected for its size, with r²SCAN's changes of energy in a larger supercell of 256 atoms", "program": "VASP 6.6.1, with our DFT code for the band gap and the permittivities, our DFT code for the step to the valence-band top, and pydefect 0.10.1 for the correction", "known_error": "This sort of defect wasn't checked systematically, but donors' levels deeper than 0.1 eV were 0.4 eV from measured ones on average, and anion vacancies' 0.2 eV; those tests had no larger supercell and no relaxation in the hybrid. This method failed a later check on impurities in Si. It missed 2 of 9 measured levels, and we allowed at most a fifth. With each missed one put at a band edge, it was off by 11% of the gap on average, and a guess of mid-gap by 25%. That leaves out 24 more, which it hadn't settled or hadn't been run for. Any check of this hybrid's levels against measurement, here or in the notes, used r²SCAN's step from the supercell's highest filled level to the valence-band top. None was repeated with the hybrid's own step, which is used here. That step is calculated in our DFT code, and is taken to be the same in VASP. None of our checks against measurement used the larger supercell that is used here, or its k-point."}, "caution": "Some of these results are doubtful; see the notes after them.", "values": {"host_band_gap_eV": 1.08, "stable_charges": null, "transition_levels": [{"charges": "+1/0", "above_valence_band_eV": 0.42, "below_conduction_band_eV": 0.67}, {"charges": "0/-1", "above_valence_band_eV": 0.63, "below_conduction_band_eV": 0.45}, {"charges": "-1/-2", "above_valence_band_eV": null, "below_conduction_band_eV": null}]}, "measured": ["Measured on Si (Fd-3m): defect level below the conduction band 0.28 eV (for Sr, donor)."], "structure": {"origin_choice": 2, "cell": {"a": 5.444}, "sites": [["Si", "8a", 0.125, 0.125, 0.125]], "relaxed_in": "r²SCAN", "starting_structure": "a measured one from the Crystallography Open Database"}, "ground_state": {"method": "r²SCAN", "program": "our DFT code", "energy_above_hull_meV_per_atom": 0, "magnetic_order": "none"}, "notes_on_the_results": {"notes": ["Charges from +2 to −2 were calculated, in a supercell of 54 atoms whose images lie 11.5 Å apart. There, at one mean-value k-point, away from Γ, VASP relaxed 16 defect structures with PBEsol, and then, with r²SCAN, the best at each charge that the defect held. A relaxation stops, often at its first step in the second functional, once it is predicted to gain under 4 meV more in the first or 8 meV in the second, and that gain is counted. One that runs out of steps may have up to 50 meV left. The size correction (after Kumagai and Oba) uses a static permittivity of 11.7.", "VASP then relaxed the perfect cell and five of the defect's structures in DD-RSH-CAM, on the same lattice. The perfect cell's atoms hardly moved. The valence-band top is the perfect cell's highest level, moved by DD-RSH-CAM's own step from its k-point to the true top, and the gap of 1.1 eV is DD-RSH-CAM's by our DFT code. The step from the perfect cell's highest filled level to the valence-band top is 0.21 eV, by two DD-RSH-CAM runs in our DFT code on r²SCAN's structures: the perfect supercell at its one k-point, and the crystal's own cell on a k-mesh. Having only one k-point shifts that level, usually downwards through the exact exchange, and counting the step from it cancels that error. DD-RSH-CAM's share of exact exchange falls from 100% at short range to 8% at long range, which is the inverse of the crystal's electronic permittivity, and is half way between at 0.4 Å.", "With r²SCAN, VASP also relaxed the states that come within 1 eV of being stable in a larger supercell, of 256 atoms whose images lie 18.9 Å apart, and corrected them likewise. That changed their energies by +0.58 eV at +2, +0.62 eV at +1, +0.71 eV at 0, +0.32 eV at −1 and −0.03 eV at −2. That cell is body-centred cubic, and its one k-point, the zone's corner P, at (¼, ¼, ¼), keeps the whole symmetry of a tetrahedral site. The first cell's k-point doesn't, and so it splits degenerate levels, and can lower a defect's energy and distort it falsely. So a distortion that is described here may be partly or wholly false. DD-RSH-CAM wasn't run in that cell, and its energies at those charges are given the same changes. A still larger cell might move a level by up to as much again, either way.", "Only one spin was run at each charge in the larger supercell. At a charge of 0, a state with more unpaired electrons may lie as low there or lower, and would then move any level beside that charge. So near a band edge, and at so high a charge, (−1/−2) may not lie in the gap at all, given the error of the correction for the cell's size. That leaves the list of stable charges and the level (−1/−2) unsettled.", "As the Fermi level rises through the gap, the defect's charge seems to go from +1 to 0, then −1, then −2. (+1/0) lies 0.42 eV above the valence-band top and 0.67 eV below the conduction-band bottom. (0/−1) lies 0.63 eV above the valence-band top and 0.45 eV below the conduction-band bottom. (−1/−2) isn't settled, and came out 0.98 eV above the valence-band top and 0.11 eV below the conduction-band bottom.", "At a charge of −2, it has 10 Si at 2.97 to 3.48 Å, where Si had 4 Si at 2.36 Å, and lies 1.2 Å off the site, and 2 Si atoms have moved 1.2 Å away from the defect's site. At a charge of −1, with one unpaired electron and 61% of the atoms' spin on four Si, it has 10 Si at 2.94 to 3.45 Å, where Si had 4 Si at 2.36 Å, and lies 1.2 Å off the site, and 2 Si atoms have moved 1.1 Å away from the defect's site. At a charge of 0, it has 10 Si at 2.82 to 3.41 Å, where Si had 4 Si at 2.36 Å, and lies 1.2 Å off the site, and 2 Si atoms have moved 0.9 Å away from the defect's site. At a charge of +1, with one unpaired electron and 64% of the atoms' spin on four Si and one Sr, it has 9 Si at 2.81 to 3.43 Å, where Si had 4 Si at 2.36 Å, and lies 1.2 Å off the site, and 2 Si atoms have moved 0.9 Å away from the defect's site.", "The defect's own relaxation in DD-RSH-CAM gained 0.01 eV at +2, 0.01 eV at +1, 0.01 eV at 0, 0.01 eV at −1 and 0.01 eV at −2.", "No figures are given for its capture of a hole at a charge of −1, since the atoms' relaxation between the two charges was calculated only in the first supercell, whose k-point can distort them falsely.", "Each charge's spin was chosen at a k-point that splits degenerate levels, and in PBEsol unless another came close there, so a higher one may be the true one. At a charge of +1 and 0 the larger supercell changed the energy by far more than is usual, which may come from the first cell's k-point or from a change of structure, so the energies and levels there are less sure. Only the nearest neighbours are listed, so longer bonds may be left out.", "The charge 0 is stable by only 0.11 eV, which is within this method's error, so it may not be stable at all.", "The remaining notes are on the crystal's structure and ground state.", "At its size, the gap in r²SCAN is typically 20 to 40% too narrow, by our tests, and can be under half the real one."]}, "run_times": {"this_property": ["Our DFT code, r²SCAN DFPT permittivity and Born charges with their ground state (2 atoms, 7×7×7 k-mesh, 12×12×12 k-mesh for the density and further k-points of its own for the field's response): 10 s on 4 vCPUs (Intel Xeon).", "Our DFT code, RPA@r²SCAN dielectric matrix at one q-point with its ground state (2 atoms, 2×2×2 k-mesh, 362 empty bands, 150 eV screening cutoff): 2 s on 4 vCPUs (Intel Xeon).", "Our DFT code, DD-RSH-CAM single point (2 atoms, 7×7×7 k-mesh): 3 s on 16 vCPUs (Intel Xeon).", "Our DFT code, DD-RSH-CAM's screened stand-in single point with band energies (2 atoms, 7×7×7 k-mesh, bands at 3 k-points): 5 s on 16 vCPUs (Intel Xeon).", "Our DFT code, r²SCAN single point (2 atoms, 6×6×6 k-mesh): 5 s on 4 vCPUs (Intel Xeon).", "Our DFT code, HSE06 single point with band energies (2 atoms, 7×7×7 k-mesh, bands at 3 k-points): 4 s on 16 vCPUs (Intel Xeon).", "Our DFT code, r²SCAN single point with band energies (2 atoms, 432 k-points, bands at 4 k-points): 5 s on 4 vCPUs (Intel Xeon).", "Our DFT code, r²SCAN DFPT Γ-point phonons, permittivity and Born charges with their ground state (2 atoms, 7×7×7 k-mesh, 12×12×12 k-mesh for the density and further k-points of its own for the field's response): 14 s on 4 vCPUs (Intel Xeon).", "pydefect, finite-size charge corrections, 26 runs: 1 to 5 s each on 4 vCPUs (AMD EPYC), summing to 63 s.", "Our DFT code, DD-RSH-CAM single point of the perfect supercell for the step to the valence-band top (54 atoms, 1 k-point): 14 s on 16 vCPUs (Intel Xeon).", "Our DFT code, DD-RSH-CAM single point with band edges for the step to the valence-band top (2 atoms, 576 k-points): 33 s on 16 vCPUs (Intel Xeon).", "Its runs, timed or not, include those on the perfect crystal, and the semilocal search for the defect's structures."]}}